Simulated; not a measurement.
{"formula": "YB2C2", "space_group": "P4/mbm", "property": "phonon-limited electrical resistivity", "method": {"name": "Harmonic phonons and their coupling to the electrons by linear response in r²SCAN, without spin–orbit coupling, and then the Boltzmann equation, whose result our own script scales to the converged plasma energy", "program": "dft", "known_error": "In our tests it gave 0.35 to 1.6 times the measured resistivities of 37 compounds, and typically 0.85 times."}, "notes": ["The mesh of phonons stands for a supercell 13 Å wide. The electrons' smearing of 0.4 eV, with which the phonons were calculated, can hide a weak charge-density wave. For the sums over the Fermi surface, the phonons and their coupling were interpolated onto a much denser mesh.", "The resistivity that is given without an axis is the inverse of the conductivity's mean over directions, the mean free path is a mean too, and the plasma energy a root mean square.", "In our tests on 20 superconductors, λ in r²SCAN was typically 1.5 times the value inferred from experiment."], "values": {"resistivity_300K_microohm_cm": 17, "resistivity_by_axis_300K_microohm_cm": {"a": 17, "c": 17}, "resistivity_rise_300K_percent_per_K": 0.48, "resistivity_77K_microohm_cm": 1.1, "resistivity_of_8nm_wire_along_best_of_three_axes_300K_microohm_cm": 35, "current_weighted_mean_free_path_300K_nm": 9.8, "drude_lifetime_300K_fs": 11, "electronic_thermal_conductivity_by_wiedemann_franz_300K_W_per_m_K": 43, "plasma_energy_eV": 5.2, "plasma_energy_by_axis_eV": {"a": 5.2, "c": 5.2}, "root_mean_square_fermi_speed_1e6_m_per_s": 0.77, "states_of_both_spins_at_fermi_level_per_eV_per_atom": 0.18, "electron_phonon_coupling_lambda": 0.5, "transport_electron_phonon_coupling": 0.53, "phonon_energy_below_which_half_of_the_transport_coupling_lies_meV": 38, "phonon_energy_below_which_half_of_the_resistivity_at_77K_lies_meV": 20}, "measured": ["Measured: electron–phonon coupling constant 0.4 (polycrystal, by McMillan's formula, McMillan formula with Tc = 1.0 K)."], "structure": {"cell": {"a": 5.336, "c": 3.578}, "sites": [["Y", "2a", 0, 0, 0], ["B", "4h", 0.1366, 0.6366, 0.5], ["C", "4h", 0.338, 0.838, 0.5]], "relaxed_in": "r²SCAN", "starting_structure": "a calculated one from the Materials Project"}, "ground_state": {"method": "r²SCAN", "program": "dft", "energy_above_hull_meV_per_atom": 0, "magnetic_order": "none"}, "notes_on_the_results": {"notes": ["In μΩ cm, the resistivity is 1207 times the transport coupling, λ_tr, over the square of the plasma energy in eV, times 0.75 for how fully 300 K excites the phonons, and times 0.96 for the rest: the current favours the states that scatter least, and the bands change within kT of the Fermi level. The rise with temperature and the value at 77 K are by Ziman's formula, which at 77 K lay 10 to 80% above the full Boltzmann equation in our tests.", "The wire is a square one along c, the best of three directions at right angles, whose walls scatter every electron diffusely. Wires in other directions may differ: in our two tests on cubic metals, they gave up to 7% more in NiAl, and about twice as much in ReO₃.", "The mean free path isn't scaled to the converged plasma energy, and its convergence with the mesh for the Fermi surface wasn't checked. With an eighth of the points on the mesh for the Fermi surface, the resistivity comes out 2% lower, and changes by up to 3% along single directions, and the wire's differs by 10%. The full mesh's density of states is within 3% of the converged one. The phonons' own mesh wasn't refined."]}, "run_times": {"this_property": ["r²SCAN single point, 2 runs (10 atoms): 7 s (90 k-points) and 17 s (882 k-points) on 4 vCPUs (AMD EPYC).", "r²SCAN relaxation (10 atoms, 350 k-points, 4 steps): 12 s on 4 vCPUs (AMD EPYC).", "r²SCAN DFPT electron–phonon coupling with its ground state, Boltzmann resistivity and Eliashberg equations (10 atoms, 432 k-points, 16-point q-mesh, 5,488-point fine k- and q-mesh): 11 min on 60 vCPUs (AMD EPYC).", "Together these used 11 vCPU-hours."]}}